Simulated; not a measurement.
{"film": "amorphous SiOCN with 11% H", "guest": "Sc", "method": "Plane-wave PAW DFT in our DFT code, at Γ, in fixed periodic cells with one added atom of the guest. Many starts were proposed by a learned potential, and r²SCAN found every structure here, with a cutoff of 330 eV, coarse grids and a held total spin. Energies are single points at those structures, with a free spin and the program's search for lower electronic states, in r²SCAN, r²SCAN+rVV10 and PBEsol at 570 eV, and in HSE06 and DD-PBE0 at 510 eV. (The cutoffs are smooth, and the program's warnings quote their upper ends, 10% higher.) Another method may prefer another site, spin or path than r²SCAN's. DD-PBE0 is PBE0 with 1/ε∞ of exact exchange, here 0.36. A full shell with a wide gap was tested for a magnetic state only in r²SCAN. There is no spin–orbit coupling, and no thermal or zero-point term. A cell's highest filled and lowest empty Kohn–Sham levels are given where they lie at the guest, shifted for its images, which can put them outside the gap.", "cells": "The film is modelled by 5 periodic cells, with no surface, which were chosen from 12 for a low energy and a wide gap. Each was built from chosen groups, with no dangling bond, by Wooten, Winer and Weaire's bond switching on our own rough springs, at a chosen 2.25 g/cm³, so its chemistry is assumed, and a deposited film has more defects. The learned potential PET-MAD-S 1.6 then relaxed each, with or without a brief anneal, and kept whichever of 40 or more local disturbances lowered it, and r²SCAN+rVV10 relaxed it to zero stress. This record uses 3 of them.", "check_against_measurements": "We found no measured energy of solution or charge level to check these against. Ten ions' bonds in silica, two silicate glasses and As₂Se₃ were a mean of 3.7% from those in X-ray absorption, and mostly too long, which missed our mark of 3%. The measured ions have compensating charges nearby, which these lack, and six are in a glass of another composition.", "known_errors": "Cells scatter by a median 0.14 eV, and in 10 trials another seed's first search moved the stablest energy by a mean of 0.15 eV (each about 6% of a typical one), and at worst by 0.65 eV. In cells four times as large, 9 energies at charge +1 moved by a mean of 0.02 eV (about 1%), 16 at +2 by 0.10 eV (2%), and 10 at higher charges by 0.25 eV (5%), and at worst by 0.53 eV. About a tenth of charged sites have a potential that is centred away from the guest, and can be further off. VASP's r²SCAN, at the same structures, differed from 21 energies of solution by a mean of 0.04 eV (1.5%). A search twice as hard found a site over 0.1 eV lower for 16 of 81 charges, and ended that much higher for 3. Real films have rarer and deeper sites, and other defects, than a few small cells do, and their density may differ.", "film_alone": {"atoms_in_a_cell": {"Si": 40, "O": 40, "N": 18, "C": 10, "H": 14}, "density_g_per_cm3": 2.35, "r²SCAN_permittivity_at_Γ_as_a_median_of_three_cells": {"static": 4.79, "optical": 2.75}, "gap_at_Γ_eV": {"r²SCAN": 4.75, "r²SCAN+rVV10": 4.66, "PBEsol": 4.15, "HSE06": 5.63, "DD-PBE0": 7.36}}, "definitions": "An energy of solution is that of moving one atom from its own crystal (hcp Sc, relaxed in each semilocal method on a dense mesh), or from the vacuum, to the lowest site found in a cell. Any electrons go to or from the middle of that method's gap. A real contact sets another Fermi level, and each eV higher adds the charge × 1 eV, so a negative energy needn't mean that the metal dissolves. A charge is the whole cell's, and needn't be the guest's oxidation state. Its images are corrected by Kumagai and Oba's scheme. Charges from 0 to +3 were tried. A learned potential relaxed over 100 starts in a cell, in its voids and its bonds, and at each charge r²SCAN relaxed the lowest few and some others. The guest replaces no atom, so a slow reaction with the film could end lower. A charge has values only if r²SCAN leaves no loose electron, hole or spin in the film in at least half of the cells, though the film's own bonds may take up or give a pair of electrons. A level under 0 or over the gap lies in a band. Two of the film's atoms count as bonded up to 0.33 Å over their covalent radii's sum, unless both are Si, Ge, B or P and they share two or more N, O or C neighbours. A bond is listed as broken or made only if their distance also changes by over 0.5 Å, and a metal's contacts with metals, Si or Ge aren't listed.", "stablest_charge_at_mid-gap": {"r²SCAN": "+1", "r²SCAN+rVV10": "+1", "PBEsol": "+1", "HSE06": "+1", "DD-PBE0": "+1"}, "its_mean_energy_of_solution_eV": {"from_its_crystal": {"r²SCAN+rVV10": -1.15, "PBEsol": -0.88}, "from_the_free_atom": {"r²SCAN": -4.98, "r²SCAN+rVV10": -5.35, "PBEsol": -5.41, "HSE06": -4.59, "DD-PBE0": -4.52}}, "references'_moments_μB": {"the_free_atom": 1.0, "an_atom_of_its_crystal": {"r²SCAN": 0.7, "r²SCAN+rVV10": 0.7, "PBEsol": 0.0}}, "mean_charge_levels_over_the_valence_edge_eV": {"r²SCAN": {"+3/+2": 0.76, "+2/+1": 0.92, "+1/0": 2.87}, "r²SCAN+rVV10": {"+3/+2": 0.73, "+2/+1": 0.93, "+1/0": 2.87}, "PBEsol": {"+3/+1": 0.67, "+1/0": 2.83}, "HSE06": {"+3/+2": 1.42, "+2/+1": 1.66, "+1/0": 3.51}, "DD-PBE0": {"+3/+2": 2.35, "+2/+1": 2.78, "+1/0": 4.39}}, "methods_agree_on": {"the_stablest_charge": true, "the_sign_from_its_crystal": true, "the_sign_from_the_free_atom": true}, "by_charge": {"0": {"mean_from_its_crystal_eV": {"r²SCAN+rVV10": -0.61, "PBEsol": -0.12}, "mean_from_the_free_atom_eV": {"r²SCAN": -4.48, "r²SCAN+rVV10": -4.81, "PBEsol": -4.66, "HSE06": -3.9, "DD-PBE0": -3.81}, "r²SCAN_lowest_sites": {"cell 1": {"film's_bonds_changed": {"broken": {"N–H": 1}, "made": {"Si–H": 1}}, "neighbours_Å": "H 2.05, N 2.20, O 2.27, O 2.28, O 2.52", "guest's_Bader_charge_e": 1.57, "cell's_moment_μB": 1.0, "guest's_Hirshfeld_moment_μB": 0.8, "highest_filled_level": {"over_the_film's_valence_edge_eV": 3.68, "share_on_the_guest": 0.77}, "lowest_empty_level": {"over_the_film's_valence_edge_eV": 4.81, "share_on_the_guest": 0.45}}, "cell 2": {"from_its_crystal_eV": -0.61, "film's_bonds_changed": {"broken": {"Si–O": 3, "N–H": 1}, "made": {"Si–H": 1, "Si–N": 1, "Si–O": 1}}, "neighbours_Å": "O 2.05, O 2.08, O 2.17", "guest's_Bader_charge_e": 1.61, "cell's_moment_μB": 1.0, "guest's_Hirshfeld_moment_μB": 0.8, "highest_filled_level": {"over_the_film's_valence_edge_eV": 2.91, "share_on_the_guest": 0.75}}, "cell 3": {"from_its_crystal_eV": -1.02, "film's_bonds_changed": {"broken": {"Si–O": 3}, "made": {"Si–O": 1}}, "neighbours_Å": "O 1.94, O 1.96, O 2.03, O 2.33, Si 2.63", "guest's_Bader_charge_e": 2.03, "cell's_moment_μB": 1.0, "guest's_Hirshfeld_moment_μB": 0.07, "highest_filled_level": {"over_the_film's_valence_edge_eV": 2.51, "share_on_the_guest": 0.06}, "lowest_empty_level": {"over_the_film's_valence_edge_eV": 4.25, "share_on_the_guest": 0.23}, "atoms_within_3.6_Å_of_the_guest_xyz": "O -1.85 0.47 -0.34; O -0.03 -1.14 1.59; O 0.31 1.76 -0.98; O 2.04 0.94 0.62; Si -0.51 -1.44 -2.14; Si 1.62 2.29 -0.30; H -1.43 2.55 0.49; Si -2.78 0.64 -1.61; O -2.76 -1.81 0.80; H -1.53 2.19 2.21; Si -0.04 -2.48 2.45; O -2.04 -0.54 -2.80; Si 3.46 0.18 0.98"}}}, "+1": {"mean_from_the_free_atom_eV": {"r²SCAN": -4.98, "r²SCAN+rVV10": -5.35, "PBEsol": -5.41, "HSE06": -4.59, "DD-PBE0": -4.52}, "r²SCAN_lowest_sites": {"cell 1": {"charge_correction_in_that_eV": 0.35, "film's_bonds_changed": {"broken": {"N–H": 1}}, "neighbours_Å": "H 1.79, N 2.08, O 2.17, O 2.21, O 2.28, N 2.68", "guest's_Bader_charge_e": 1.97, "cell's_moment_μB": 0, "highest_filled_level": {"over_the_film's_valence_edge_eV": -0.19, "share_on_the_guest": 0.15}, "lowest_empty_level": {"over_the_film's_valence_edge_eV": 3.58, "share_on_the_guest": 0.67}, "atoms_within_3.6_Å_of_the_guest_xyz": "H 0.04 1.46 -1.02; N 0.64 -1.60 -1.16; O 0.28 0.53 2.08; O -2.09 0.11 -0.73; O 1.93 -0.83 0.86; N -1.68 -1.68 1.25; Si 2.12 -1.97 -0.41; Si 1.54 -0.60 2.45; H -1.48 -2.49 0.65; Si -2.86 -0.62 0.56; Si 0.14 -1.52 -2.78; N 0.18 0.14 -3.52; Si -0.79 0.85 3.38; O 1.04 3.40 0.36"}, "cell 2": {"from_its_crystal_eV": -1.03, "charge_correction_in_that_eV": 0.41, "film's_bonds_changed": {"broken": {"Si–O": 3, "N–H": 1}, "made": {"Si–H": 1, "Si–N": 1, "Si–O": 1}}, "neighbours_Å": "O 1.96, O 2.01, O 2.07, O 2.47, O 2.74", "guest's_Bader_charge_e": 2.13, "cell's_moment_μB": 0, "lowest_empty_level": {"over_the_film's_valence_edge_eV": 2.25, "share_on_the_guest": 0.83}, "atoms_within_3.6_Å_of_the_guest_xyz": "O -1.59 -1.14 0.04; O 1.16 0.46 -1.58; O -0.95 1.40 -1.19; O -0.69 1.55 1.80; O 1.51 2.16 0.76; Si 0.43 1.80 -2.15; O -0.47 -0.99 2.76; Si 0.84 2.05 2.24; Si -2.61 1.21 -1.33; N 2.23 -1.50 1.87; Si 1.11 -0.81 3.11; O 1.43 0.77 3.01; Si -2.77 -2.13 0.59; C -3.20 1.60 0.39"}, "cell 3": {"from_its_crystal_eV": -1.13, "charge_correction_in_that_eV": 0.36, "film's_bonds_changed": {"broken": {"Si–O": 1}}, "neighbours_Å": "O 1.85, O 2.08, N 2.30, O 2.35, O 2.42, N 2.61, N 2.89", "guest's_Bader_charge_e": 2.07, "cell's_moment_μB": 0, "highest_filled_level": {"over_the_film's_valence_edge_eV": 1.04, "share_on_the_guest": 0.01}, "lowest_empty_level": {"over_the_film's_valence_edge_eV": 3.03, "share_on_the_guest": 0.74}, "atoms_within_3.6_Å_of_the_guest_xyz": "O -1.38 -1.18 -0.34; O 1.38 -1.34 -0.80; N -0.48 0.97 -2.03; O -0.52 -0.71 2.18; O 0.88 1.84 1.29; N -1.56 1.62 1.32; H 0.30 1.62 -2.11; N 2.79 0.15 0.76; Si -1.70 0.39 2.54; Si 2.20 1.11 1.99; Si 2.72 -1.65 0.44; Si -1.59 -2.77 -0.56; N 1.61 -2.22 1.77; Si 0.86 -1.28 2.94; Si -0.35 2.90 1.58; H 3.28 0.61 0.00; Si 1.17 -2.39 -2.07; Si -0.36 -0.23 -3.42; Si -1.98 2.10 -2.04"}}}, "+2": {"mean_from_its_crystal_eV": {"r²SCAN": 0.49, "r²SCAN+rVV10": 0.25, "PBEsol": 0.68}, "mean_from_the_free_atom_eV": {"r²SCAN": -3.52, "r²SCAN+rVV10": -3.95, "PBEsol": -3.86, "HSE06": -3.43, "DD-PBE0": -3.62}, "r²SCAN_lowest_sites": {"cell 1": {"from_its_crystal_eV": 0.94, "charge_correction_in_that_eV": 1.37, "film's_bonds_changed": "none", "neighbours_Å": "O 2.17, O 2.19, O 2.28, O 2.29, O 2.36", "guest's_Bader_charge_e": 1.66, "cell's_moment_μB": 1.0, "guest's_Hirshfeld_moment_μB": 0.81, "highest_filled_level": {"over_the_film's_valence_edge_eV": 1.38, "share_on_the_guest": 0.78}, "lowest_empty_level": {"over_the_film's_valence_edge_eV": 2.4, "share_on_the_guest": 0.74}, "atoms_within_3.6_Å_of_the_guest_xyz": "O 1.76 1.05 -0.71; O -1.32 -0.35 1.72; O 0.78 -2.13 -0.15; O -1.90 -1.13 -0.58; O -0.55 1.95 -1.21; Si 0.97 2.03 -1.84; Si -2.72 -0.88 0.86; Si 2.49 -2.11 0.03; O -1.57 2.71 0.90; Si -0.57 -0.74 3.25; Si -0.30 -3.41 0.17; N 2.78 -1.41 1.55; O -0.70 -1.92 -2.85; Si -1.98 -2.22 -1.89; O 0.51 -1.94 2.95; Si -1.54 3.17 -0.65"}, "cell 2": {"from_its_crystal_eV": 0.59, "charge_correction_in_that_eV": 1.39, "film's_bonds_changed": "none", "neighbours_Å": "O 2.35, O 2.39, O 2.44, O 2.49, O 2.59, O 2.66, O 2.71, O 2.91", "guest's_Bader_charge_e": 1.69, "cell's_moment_μB": 1.0, "guest's_Hirshfeld_moment_μB": 0.87, "highest_filled_level": {"over_the_film's_valence_edge_eV": 0.85, "share_on_the_guest": 0.86}, "lowest_empty_level": {"over_the_film's_valence_edge_eV": 2.22, "share_on_the_guest": 0.84}, "atoms_within_3.6_Å_of_the_guest_xyz": "O 0.26 -2.31 -0.32; O 2.38 -0.22 -0.15; O 0.39 -0.74 -2.29; O -2.01 -0.88 -1.18; O 1.30 -1.20 1.89; O -1.99 1.53 -0.86; O -0.88 2.16 1.40; O 1.94 1.26 1.76; Si 2.56 -0.23 1.51; Si 0.18 -2.35 -1.97; Si -2.67 0.46 -1.91; Si -2.27 2.41 0.49"}, "cell 3": {"from_its_crystal_eV": -0.07, "charge_correction_in_that_eV": 1.32, "film's_bonds_changed": {"broken": {"Si–O": 1}}, "neighbours_Å": "O 1.82, N 2.24, O 2.25, O 2.38, O 2.38, N 2.42", "guest's_Bader_charge_e": 2.08, "cell's_moment_μB": 1.0, "guest's_Hirshfeld_moment_μB": 0.01, "highest_filled_level": {"over_the_film's_valence_edge_eV": -0.8, "share_on_the_guest": 0.01}, "lowest_empty_level": {"over_the_film's_valence_edge_eV": 1.66, "share_on_the_guest": 0.28}, "atoms_within_3.6_Å_of_the_guest_xyz": "O -1.25 -1.28 -0.35; N -0.33 0.90 -2.02; O 1.58 -1.42 -0.74; O -0.37 -0.81 2.20; O 1.08 1.71 1.25; N -1.36 1.51 1.32; H 0.46 1.55 -2.09; Si -1.54 0.30 2.57; Si 2.71 -1.62 0.53; Si -0.14 2.79 1.58; N 3.11 0.04 0.84; Si -1.44 -2.88 -0.55; Si 2.39 1.03 2.01; N 1.78 -2.27 1.82; Si -1.83 2.03 -2.05; Si 1.00 -1.33 2.99; Si -0.20 -0.31 -3.41; Si 1.34 -2.49 -2.05"}}}, "+3": {"mean_from_its_crystal_eV": {"r²SCAN": 2.1, "r²SCAN+rVV10": 1.85, "PBEsol": 1.93}, "mean_from_the_free_atom_eV": {"r²SCAN": -1.91, "r²SCAN+rVV10": -2.35, "PBEsol": -2.6, "HSE06": -2.03, "DD-PBE0": -2.28}, "r²SCAN_lowest_sites": {"cell 1": {"from_its_crystal_eV": 2.15, "charge_correction_in_that_eV": 2.95, "film's_bonds_changed": {"broken": {"Si–O": 1, "Si–N": 1}, "made": {"Si–N": 1, "Si–O": 1}}, "neighbours_Å": "O 1.83, O 2.17, O 2.23, O 2.28, O 2.34", "guest's_Bader_charge_e": 2.15, "cell's_moment_μB": 0, "lowest_empty_level": {"over_the_film's_valence_edge_eV": 0.75, "share_on_the_guest": 0.81}}, "cell 2": {"from_its_crystal_eV": 2.34, "charge_correction_in_that_eV": 2.95, "film's_bonds_changed": "none", "neighbours_Å": "O 2.12, O 2.14, O 2.25, N 2.33, O 2.37, N 2.46, N 2.66", "guest's_Bader_charge_e": 2.09, "cell's_moment_μB": 0, "lowest_empty_level": {"over_the_film's_valence_edge_eV": -0.15, "share_on_the_guest": 0.76}, "atoms_within_3.6_Å_of_the_guest_xyz": "O -1.41 1.03 -1.20; O 0.59 -1.52 1.38; O 1.11 1.83 -0.72; N 2.03 -0.55 -1.01; O -2.13 -0.56 0.88; N 1.92 0.65 1.38; N -1.35 1.84 1.36; Si 1.11 -0.43 2.55; Si 1.76 0.94 -2.01; Si 1.83 2.28 0.72; Si -1.98 0.46 2.25; Si -2.23 2.07 -0.13; O 0.47 0.80 -2.96; O 1.03 -3.01 -0.57; Si 3.25 -0.12 0.39; Si -1.10 1.23 -2.85; C -0.53 -0.01 3.33; Si 1.95 -2.21 -1.65; Si 1.13 -3.09 1.05"}, "cell 3": {"from_its_crystal_eV": 1.82, "charge_correction_in_that_eV": 2.88, "film's_bonds_changed": {"broken": {"Si–N": 1}, "made": {"Si–O": 1}}, "neighbours_Å": "N 2.05, O 2.13, O 2.14, O 2.15, O 2.23, C 2.97", "guest's_Bader_charge_e": 2.11, "cell's_moment_μB": 0, "lowest_empty_level": {"over_the_film's_valence_edge_eV": 0.81, "share_on_the_guest": 0.78}, "atoms_within_3.6_Å_of_the_guest_xyz": "N 1.48 -0.79 -1.17; O 0.66 -0.65 1.91; O 1.43 1.40 0.75; O -1.57 -1.39 -0.46; O -2.00 0.92 -0.33; Si 1.78 0.61 2.20; C -0.09 2.69 -1.24; Si -2.76 -0.38 -1.14; Si 1.70 2.40 -0.63; Si -0.96 -2.60 -1.44; Si 2.02 -2.38 -0.83; H -0.07 2.35 -2.29; Si -1.93 2.57 -0.72; O -0.78 -1.66 -2.74; Si 2.84 -0.08 -1.97; Si 0.46 -2.12 2.81; C 0.51 -3.46 -0.80; O -0.43 -3.06 1.82"}}}}, "doubts": ["Some of these results are doubtful; see the notes after them."], "notes_on_the_results": {"doubts": ["At charge +3 in cell 1, the film ends 0.07 eV lower in r²SCAN once the guest is taken out again, and that gain isn't counted."]}, "run_times": ["the guest's starting places, by geometry alone, 3 runs: 10 to 18 s each on 4 vCPUs (AMD EPYC, AMD EPYC 9755).", "relaxations with a learned potential, and not DFT, 24 runs (123 atoms): 5 to 40 s each on one shared H100.", "relaxations at each charge, in r²SCAN at the searches' cutoff, in our DFT code (123 atoms): 143 s on one H200.", "single points in r²SCAN, then r²SCAN+rVV10, then PBEsol, with the search for lower states, in our DFT code, 15 runs (122 to 123 atoms): 45 to 281 s each on 8 vCPUs (AMD EPYC, AMD EPYC 9755).", "single points in HSE06, then DD-PBE0, with the search for lower states, in our DFT code, 3 runs (122 atoms): 16 to 19 s each on one H200.", "single points in HSE06, then DD-PBE0, with the search for lower states, in our DFT code, 12 runs (123 atoms): 16 to 47 s each on one H100.", "relaxations of the film with the guest taken out, in r²SCAN at the searches' cutoff, in our DFT code, 3 runs (122 atoms): 281 to 633 s each on 4 vCPUs (AMD EPYC 9755).", "single points in r²SCAN, with the search for lower states, in our DFT code, 2 runs (122 atoms): 127 to 413 s each on 8 vCPUs (AMD EPYC 9755).", "relaxations at each charge, in r²SCAN at the searches' cutoff, in our DFT code, 2 runs (123 atoms): 141 to 142 s each on one H100.", "relaxations at each charge, in r²SCAN at the searches' cutoff, in our DFT code (123 atoms): 1,224 s on 4 vCPUs (AMD EPYC 9755).", "the free atom in r²SCAN, in our DFT code (1 atoms): 70 s on 8 vCPUs (AMD EPYC).", "the free atom in r²SCAN+rVV10, in our DFT code (1 atoms): 98 s on 8 vCPUs (AMD EPYC).", "the free atom in PBEsol, in our DFT code (1 atoms): 54 s on 8 vCPUs (AMD EPYC).", "the free atom in HSE06, in our DFT code (1 atoms): 101 s on 8 vCPUs (AMD EPYC).", "the free atom in DD-PBE0, in our DFT code (1 atoms): 96 s on 8 vCPUs (AMD EPYC).", "the guest's own crystal, relaxed in r²SCAN, in our DFT code (2 atoms): 36 s on 8 vCPUs (AMD EPYC).", "the guest's own crystal, relaxed in r²SCAN+rVV10, in our DFT code (2 atoms): 35 s on 8 vCPUs (AMD EPYC).", "the guest's own crystal, relaxed in PBEsol, in our DFT code (2 atoms): 18 s on 8 vCPUs (AMD EPYC)."]}